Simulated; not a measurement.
{"material": "AlN with Ca on 4.17% of the cation sites and Zr on 4.17% of the cation sites, stress-free", "wanted": "its permittivity, stiffness and piezoelectric constants", "series": ["AlN with 2 X on cation sites and 2 Zr on cation sites, in a cell of 48 formula units, stress-free: the element X changes", "AlN with 2 Ca on cation sites and 2 X on cation sites, in a cell of 48 formula units, stress-free: the element X changes", "Wurtzites with 2 Ca on cation sites and 2 Zr on cation sites, in a cell of 48 formula units, stress-free: the host changes", "AlN with n Ca on cation sites and n Zr on cation sites, in a cell of 48 formula units, stress-free: the number n changes"], "method": "Plane-wave PAW DFT in our DFT code, at 0 K, in a neutral periodic cell of 48 formula units, Al44Ca2Zr2N48, with a smooth cutoff centred at 570 eV (510 in HSE06). Structures were searched with the learned potential PET-MAD, and relaxed on the forces of r²SCAN+rVV10. The cations are in one fixed quasi-random arrangement. The cell's a and c are relaxed, and it keeps its hexagonal shape. Values in r²SCAN, PBEsol, LDA and HSE06 are each relaxed again in that functional, on its own lattice. Gaps are between the last filled and the first empty level on four k-points that include Γ, after a search for lower electronic states. Optical permittivities and Born charges are by perturbation theory, on k-points that our DFT code refines. The ions' harmonic response, the stiffness and the Berry phases are by finite differences on the k-point (¼, ¼, ¼), and in HSE06 on those four points.", "definitions": "Permittivities are relative and at fixed strain, stiffnesses are at fixed field, and piezoelectric constants are the proper ones. All are those of one domain, with no part from moving walls, hopping defects or a change of phase. Axis 3 is c, from a cation to the anion that it bonds along c, and the tensors are averaged about it. d33f = e33/C33 and e31f = e31 − e33·C13/C33 are a clamped film's, kt² = e33²/(e33² + ε₀·ε33·C33), and the sound speed is the longitudinal one at open circuit. The effective polar frequency is that at which one vibration with all the Born charges' strength would give the ions' part of the permittivity. The shifts are means along axis 3, for a field or a strain along it, and linearity is tested only there. Coordinations are Hoppe's effective ones.", "known_errors": ["Mean errors of r²SCAN+rVV10 against measurements at room temperature, with marks that were set beforehand: undoped wurtzites' stiffness, 5% on 15 values (mark 10%); undoped wurtzites' piezoelectric constants, 17% on 6 values (mark 20%); undoped wurtzites' static permittivity, 8% on 5 values (mark 15%); AlScN's stiffness, 5% on 14 values (mark 10%) and 8% on 6 changes with doping (mark 50%); AlScN's piezoelectric constants e, 10% on 11 values (mark 20%) and 22% on 2 changes with doping (mark 50%); AlScN's piezoelectric constants d, 13% on 7 values (mark 30%); d33 in wurtzite alloys other than AlScN, 57% on 4 values (mark 30%), which misses; their gain in d33, 37% on 6 changes with doping (mark 50%); AlN alloys' coupling, 36% on 7 values (mark 30%) and 65% on 2 changes with doping (mark 50%), which misses; AlN alloys' sound speed, 6% on 5 values (mark 7%) and 20% on 3 changes with doping (mark 50%); AlN alloys' static permittivity, 19% on 8 values (mark 20%); wurtzites' optical permittivity, 12% on 11 values (mark 10%) and 37% on 5 changes with doping (mark 50%), which misses.", "For AlN and its alloys alone, the sizes were off by these amounts: static permittivity −35 to +15% (9 values); constants e −13 to +24% (14 values); constants d −22 to +28% (9 values); coupling −4 to +94% (7 values); stiffness −16 to +14% (19 values); optical permittivity −6 to −3% (3 values).", "Most alloys' measured values are films' or resonators', and laboratories differ by up to about half, so that error may not all be the method's. Strained films, GaN's piezoelectric constants and hosts other than AlN, GaN and ZnO weren't checked against measurements.", "Against denser k-meshes, in three alloys, the semilocal permittivities, stiffnesses and e33 moved by 0.2% at most, and the shears' e by under 2%.", "In 8 polar cells VASP, along our DFT code's patterns of shifts, differed on average by 12.6% in the ions' part of ε33, 1.2% in e33 and 0.3% in C33.", "In 12 nitride alloys, the standard deviation between two or three quasi-random arrangements was 0 to 8% in e33, 1 to 12% in d33f and 0 to 5% in ε33."], "phases": {"wurtzite": {"static_permittivity_33": {"r²SCAN+rVV10": 10.3, "r²SCAN": 10.32, "PBEsol": 11.02, "LDA": 10.75, "HSE06": 10.28}, "static_permittivity_11": {"r²SCAN+rVV10": 8.32, "r²SCAN": 8.35, "PBEsol": 8.85, "LDA": 8.66, "HSE06": 8.25}, "optical_permittivity_33": {"r²SCAN+rVV10": 4.63, "r²SCAN": 4.62, "PBEsol": 5.06, "LDA": 4.96, "HSE06": 4.52}, "optical_permittivity_11": {"r²SCAN+rVV10": 4.43, "r²SCAN": 4.41, "PBEsol": 4.81, "LDA": 4.73, "HSE06": 4.32}, "e33_C_per_m2": {"r²SCAN+rVV10": 1.73, "r²SCAN": 1.68, "PBEsol": 1.81, "LDA": 1.89, "HSE06": 1.75}, "e31_C_per_m2": {"r²SCAN+rVV10": -0.63, "r²SCAN": -0.6, "PBEsol": -0.66, "LDA": -0.69, "HSE06": -0.63}, "e15_C_per_m2": {"r²SCAN+rVV10": -0.33, "r²SCAN": -0.32, "PBEsol": -0.35, "LDA": -0.37, "HSE06": -0.33}, "d33_pm_per_V": {"r²SCAN+rVV10": 7.4, "r²SCAN": 7.1, "PBEsol": 8.7, "LDA": 8.8, "HSE06": 7.6}, "d31_pm_per_V": {"r²SCAN+rVV10": -2.9, "r²SCAN": -2.8, "PBEsol": -3.5, "LDA": -3.5, "HSE06": -3.0}, "d15_pm_per_V": {"r²SCAN+rVV10": -3.0, "r²SCAN": -2.9, "PBEsol": -3.5, "LDA": -3.6, "HSE06": -3.0}, "d33f_pm_per_V": {"r²SCAN+rVV10": 5.28, "r²SCAN": 5.13, "PBEsol": 6.05, "LDA": 6.04, "HSE06": 5.41}, "e31f_C_per_m2": {"r²SCAN+rVV10": -1.24, "r²SCAN": -1.18, "PBEsol": -1.35, "LDA": -1.43, "HSE06": -1.26}, "thickness_coupling_kt2_percent": {"r²SCAN+rVV10": 9.1, "r²SCAN": 8.6, "PBEsol": 10.1, "LDA": 10.7, "HSE06": 9.4}, "C33_GPa": {"r²SCAN+rVV10": 327, "r²SCAN": 327, "PBEsol": 300, "LDA": 313, "HSE06": 324}, "C11_GPa": {"r²SCAN+rVV10": 364, "r²SCAN": 363, "PBEsol": 339, "LDA": 355, "HSE06": 364}, "C12_GPa": {"r²SCAN+rVV10": 141, "r²SCAN": 138, "PBEsol": 137, "LDA": 145, "HSE06": 141}, "C13_GPa": {"r²SCAN+rVV10": 116, "r²SCAN": 113, "PBEsol": 114, "LDA": 121, "HSE06": 117}, "C44_GPa": {"r²SCAN+rVV10": 110, "r²SCAN": 111, "PBEsol": 101, "LDA": 105, "HSE06": 111}, "sound_speed_along_c_km_per_s": {"r²SCAN+rVV10": 10.29, "r²SCAN": 10.28, "PBEsol": 9.93, "LDA": 10.06, "HSE06": 10.25}, "gap_eV": {"r²SCAN+rVV10": 3.83, "r²SCAN": 3.85, "PBEsol": 3.31, "LDA": 3.33, "HSE06": 4.74}, "lattice_constants_A": {"r²SCAN+rVV10": [3.156, 5.007], "r²SCAN": [3.159, 5.015], "PBEsol": [3.164, 5.013], "LDA": [3.139, 4.972], "HSE06": [3.157, 5.002]}, "what_explains_them_in_r²SCAN+rVV10": {"c_over_a": 1.587, "mean_u": 0.3842, "least_and_most_buckling_of_a_column_A": [0.39, 0.65], "volume_per_cation_site_A3": 21.59, "density_g_per_cm3": 3.4, "by_element": {"Al": {"coordination": 4.0, "bond_A": 1.896, "bader_charge_e": 2.5, "born_charge_11_33_e": [2.56, 2.71], "shift_against_N_pm_per_MV_per_cm": 0.23, "shift_against_N_pm_per_percent_of_strain": 0.92}, "Ca": {"coordination": 4.0, "bond_A": 2.232, "bader_charge_e": 1.42, "born_charge_11_33_e": [2.17, 2.21], "shift_against_N_pm_per_MV_per_cm": 0.22, "shift_against_N_pm_per_percent_of_strain": 2.49}, "Zr": {"coordination": 4.0, "bond_A": 2.055, "bader_charge_e": 2.31, "born_charge_11_33_e": [3.73, 4.19], "shift_against_N_pm_per_MV_per_cm": 0.39, "shift_against_N_pm_per_percent_of_strain": 2.47}, "N": {"coordination": 3.9, "bond_A": 1.903, "bader_charge_e": -2.44, "born_charge_11_33_e": [-2.59, -2.75]}}, "largest_shear_stress_that_the_held_shape_leaves_GPa": 0.6, "effective_polar_frequency_11_33_per_cm": [647, 571], "ions'_part_of_the_permittivity_33": {"linear": 5.67, "between fields of ±1 MV/cm": 5.66}, "with_the_ions_clamped": {"e33_C_per_m2": -0.46, "C33_GPa": 439}, "ions'_part_of_e33_C_per_m2": {"linear": 2.18, "between strains of ±0.5%": 2.19}}}}, "changes": {"from": "AlN, stress-free", "the wurtzite phase's static permittivity along c": {"r²SCAN+rVV10": 1.15, "r²SCAN": 1.15, "PBEsol": 1.23, "LDA": 1.22, "HSE06": 1.13, "methods_agree_on_the_sign": "yes"}, "the wurtzite phase's e33, in C/m²": {"r²SCAN+rVV10": 0.22, "r²SCAN": 0.22, "PBEsol": 0.22, "LDA": 0.25, "HSE06": 0.22, "methods_agree_on_the_sign": "yes"}, "the wurtzite phase's d33 with its plane clamped, in pm/V": {"r²SCAN+rVV10": 1.36, "r²SCAN": 1.32, "PBEsol": 1.57, "LDA": 1.61, "HSE06": 1.39, "methods_agree_on_the_sign": "yes"}, "the wurtzite phase's thickness coupling kt², in %": {"r²SCAN+rVV10": 2.3, "r²SCAN": 2.2, "PBEsol": 2.5, "LDA": 2.8, "HSE06": 2.3, "methods_agree_on_the_sign": "yes"}, "the wurtzite phase's C33, in GPa": {"r²SCAN+rVV10": -57, "r²SCAN": -57, "PBEsol": -54, "LDA": -58, "HSE06": -57, "methods_agree_on_the_sign": "yes"}}, "r²SCAN+rVV10_structure_of_the_wurtzite_phase": {"cell_A": [[9.467, 0.0, 0.0], [0.0, 10.931, 0.0], [0.0, 0.0, 10.015]], "fractional_positions": {"Al": "0.9992 0.0021 0.0004; 0.1655 0.2505 0.9980; 0.0009 0.1667 0.2500; 0.1575 0.4138 0.2461; 0.9974 0.9985 0.5003; 0.1612 0.2514 0.5001; 0.9997 0.1669 0.7493; 0.1615 0.4175 0.7522; 0.9985 0.5004 0.9989; 0.1643 0.7495 0.9999; 0.0045 0.6663 0.2521; 0.1613 0.9167 0.2477; 0.9914 0.4993 0.5042; 0.1589 0.7543 0.5018; 0.0001 0.6655 0.7501; 0.1631 0.9168 0.7571; 0.3322 0.0005 0.9982; 0.5012 0.2474 0.0059; 0.3304 0.1725 0.2471; 0.5049 0.4087 0.2425; 0.5049 0.2453 0.4960; 0.3331 0.1605 0.7541; 0.3317 0.5008 0.0101; 0.4963 0.7513 0.9935; 0.3271 0.6747 0.2482; 0.5013 0.9212 0.2468; 0.5052 0.7542 0.5063; 0.3270 0.6710 0.7504; 0.5000 0.9173 0.7561; 0.6687 0.0004 0.9993; 0.8334 0.2484 0.9989; 0.6700 0.1633 0.2502; 0.8383 0.4107 0.2518; 0.6722 0.9963 0.5000; 0.8333 0.2470 0.5004; 0.6663 0.1595 0.7473; 0.8364 0.4158 0.7513; 0.6693 0.4968 0.0015; 0.8387 0.7536 0.9953; 0.8382 0.9228 0.2518; 0.6787 0.4982 0.5054; 0.8375 0.7528 0.5057; 0.6722 0.6686 0.7520; 0.8360 0.9181 0.7507", "Ca": "0.3351 0.0050 0.4953; 0.4985 0.4117 0.7516", "Zr": "0.3298 0.4985 0.4821; 0.6671 0.6710 0.2459", "N": "0.9995 0.0042 0.1887; 0.1626 0.2515 0.1862; 0.9991 0.1644 0.4415; 0.1431 0.4129 0.4344; 0.0004 0.0015 0.6921; 0.1671 0.2508 0.6927; 0.9999 0.1673 0.9394; 0.1673 0.4184 0.9443; 0.9969 0.5018 0.1891; 0.1639 0.7494 0.1885; 0.9971 0.6628 0.4432; 0.1416 0.9069 0.4312; 0.9991 0.4991 0.6937; 0.1622 0.7534 0.6927; 0.0000 0.6656 0.9401; 0.1628 0.9153 0.9482; 0.3311 0.0026 0.1958; 0.5038 0.2433 0.1935; 0.3301 0.2010 0.4288; 0.5213 0.4130 0.4399; 0.3300 0.9941 0.7202; 0.4988 0.2202 0.6795; 0.3334 0.1693 0.9459; 0.4983 0.4170 0.9762; 0.3309 0.5015 0.2090; 0.4860 0.7561 0.1822; 0.3337 0.6842 0.4380; 0.5276 0.9042 0.4295; 0.3073 0.5131 0.6822; 0.5002 0.7489 0.6971; 0.3309 0.6652 0.9421; 0.5025 0.9171 0.9461; 0.6706 0.9991 0.1882; 0.8349 0.2478 0.1903; 0.6711 0.1616 0.4391; 0.8351 0.4123 0.4406; 0.6691 0.9937 0.6918; 0.8320 0.2489 0.6914; 0.6667 0.1665 0.9398; 0.8340 0.4149 0.9420; 0.6733 0.4908 0.1922; 0.8482 0.7584 0.1870; 0.6705 0.6650 0.4515; 0.8353 0.9153 0.4416; 0.6904 0.5111 0.6890; 0.8370 0.7533 0.6951; 0.6684 0.6670 0.9494; 0.8347 0.9183 0.9404"}}, "run_times": ["one phase's search with PET-MAD, and its r²SCAN+rVV10 relaxations in our DFT code, 2 runs (96 atoms): 174 to 243 s each on 8 vCPUs (AMD EPYC).", "r²SCAN+rVV10 relaxations and responses to fields and strains, for 1 phase, in our DFT code (96 atoms): 594 s on 16 vCPUs (AMD EPYC).", "the phases relaxed again in r²SCAN, in our DFT code, with steps from PET-MAD (96 atoms): 45 s on 8 vCPUs (AMD EPYC).", "r²SCAN relaxations and responses to fields and strains, for 1 phase, in our DFT code (96 atoms): 411 s on 16 vCPUs (AMD EPYC).", "the phases relaxed again in PBEsol, in our DFT code, with steps from PET-MAD (96 atoms): 42 s on 8 vCPUs (AMD EPYC).", "PBEsol relaxations and responses to fields and strains, for 1 phase, in our DFT code (96 atoms): 287 s on 16 vCPUs (AMD EPYC).", "the phases relaxed again in LDA, in our DFT code, with steps from PET-MAD (96 atoms): 64 s on 8 vCPUs (AMD EPYC).", "LDA relaxations and responses to fields and strains, for 1 phase, in our DFT code (96 atoms): 269 s on 16 vCPUs (AMD EPYC).", "HSE06 relaxations and responses to fields and strains, for 1 phase, in our DFT code (96 atoms): 124 s on one H200."]}